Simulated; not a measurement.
{"formula": "InGaSnF6", "space_group": "P3m1", "property": "one free layer's structure and bands, and the energy to peel it off the crystal", "method": {"name": "r²SCAN+rVV10", "program": "dft", "known_error": "In our tests its exfoliation energies lay within the wide scatter of measurements for three crystals and 35% under the one measurement for a fourth, the gaps of 11 monolayers were on average a fifth narrower than tunnelling spectra give on a substrate (which itself narrows them), and the ionisation energies of three dichalcogenides were within 0.15 eV of the usual values on a substrate, so that with the narrow gaps their affinities came out 0.4 to 0.6 eV too large, while wide-gap BN's ionisation energy was 1.5 eV too small."}, "notes": ["A layer's two faces differ, and the crystal's layers all point one way, so the free layer's energy includes that of the field across it, which the crystal lacks.", "The layer is polar, so its ionisation energies and affinities are for its lower face and then its upper one, by the heights in its structure.", "The layer's values leave out spin–orbit coupling.", "The layer was relaxed with about 14 Å of vacuum between its images, keeping its symmetry, and wasn't tested for distortions or unstable vibrations. Its cell is converged to about 0.3% by its stress, with any steps made between relaxations in fixed cells.", "The space group and the ground state are the bulk crystal's, as are the sizes of the errors in the later notes, though their warnings about the method hold for the layer too.", "The remaining notes are on the crystal's structure and ground state.", "The gap of a halide in r²SCAN+rVV10 is typically 25 to 35% too narrow, by our tests."], "caution": "Some of these results are doubtful; see the notes after them.", "structure": {"free_layer": {"layer_group_in_its_standard_setting": "p3m1", "cell": {"a": 5.692, "b": 5.692, "gamma": 120.0}, "columns": ["element", "x", "y", "height_Å"], "atoms": [["In", 0.0, 0.0, 1.817], ["Ga", 0.6667, 0.3333, -0.815], ["Sn", 0.3333, 0.6667, -0.522], ["F", 0.5037, 0.0074, -1.817], ["F", 0.5037, 0.4963, -1.817], ["F", 0.9926, 0.4963, -1.817], ["F", 0.3507, 0.1753, 0.277], ["F", 0.8247, 0.1753, 0.277], ["F", 0.8247, 0.6493, 0.277]], "relaxed_in": "r²SCAN+rVV10"}, "bulk_crystal": {"cell": {"a": 5.692, "c": 4.987}, "sites": [["In", "1a", 0, 0, 0], ["Ga", "1b", "1/3", "2/3", 0.4426], ["Sn", "1c", "2/3", "1/3", 0.5212], ["F", "3d", 0.174, 0.826, 0.6454], ["F", "3d", 0.4981, 0.5019, 0.2327]], "relaxed_in": "r²SCAN+rVV10", "starting_structure": "a calculated one from the Alexandria database"}}, "values": {"exfoliation_energy_meV_per_Å2": 21.0, "exfoliation_energy_meV_per_atom": 66, "exfoliation_energy_without_relaxing_the_layer_meV_per_Å2": 35.2, "layer_band_gap_eV": 4.25, "layer_gap_is_direct": null, "layer_least_direct_gap_eV": 4.29, "layer_least_direct_gap_at": "M", "layer_ionisation_energy_eV": [7.93, 6.27], "layer_electron_affinity_eV": [3.68, 2.01], "layer_step_in_vacuum_level_eV": 1.67, "layer_magnetic_order": "none", "layer_thickness_between_outermost_nuclei_Å": 3.63, "layer_strain_when_freed_percent": 0.0, "layer_spacing_in_the_crystal_Å": 4.99, "shortest_contact_between_layers_Å": 3.07}, "ground_state": {"method": "r²SCAN+rVV10", "program": "dft", "energy_above_hull_meV_per_atom": 80, "magnetic_order": "none"}, "notes_on_the_results": {"notes": ["The layer's gap comes out indirect, with its valence top at K and its conduction bottom at M, but by under 0.1 eV, too little for the method to settle.", "The layer's gap in HSE06 isn't given, since that is set up only for a layer with a gap of its own whose two faces' vacuum levels differ by under 0.5 eV.", "In the DFT code's r²SCAN+rVV10, with no dipole correction, the layer's gap is 4.21 eV with spin–orbit coupling and 4.23 eV without. Without the dipole correction, the field of the layer's images can move both these results, so neither can be set against the 4.25 eV that it has with that correction.", "The gap with spin–orbit coupling isn't given as a value, since its run lacks a dipole correction.", "The shortest contact between the crystal's layers is In–F, which may be partly a chemical bond, unlike those in the van der Waals crystals of our tests.", "The remaining notes are on the crystal's structure and ground state.", "The crystal's relaxation began in space group P3 with 9 atoms in the primitive cell, and ended within 0.03 Å of the higher symmetry of space group P3m1."]}, "run_times": {"this_property": ["r²SCAN+rVV10 single point, 12 runs (9 atoms): from 9 s to 23 s (both of those: 96 k-points) on 4 vCPUs (AMD EPYC), summing to 3.0 min.", "r²SCAN+rVV10 relaxation in a fixed cell, 2 runs (9 atoms, 16 k-points, cell with vacuum): 20 s (6 steps) and 21 s (8 steps) on 4 vCPUs (AMD EPYC).", "r²SCAN+rVV10 single point with band energies, 2 runs (9 atoms, 16 k-points, bands at 33 k-points, cell with vacuum): 9 to 10 s each on 16 vCPUs (AMD EPYC).", "r²SCAN+rVV10 single point with band energies, 2 runs (9 atoms, 16 k-points, bands at 24 k-points, cell with vacuum): 21 to 22 s each on 4 vCPUs (AMD EPYC).", "r²SCAN+rVV10+SOC single point with band energies (9 atoms, 36 k-points, bands at 10 k-points, cell with vacuum): 13 s on 16 vCPUs (AMD EPYC).", "Together these used 26 vCPU-minutes."]}}